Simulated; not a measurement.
{"formula": "Mg2Ga2Se5", "space_group": "P-3m1", "property": "phonon spectrum", "method": {"name": "harmonic phonons by finite displacements in r²SCAN+rVV10", "program": "The DFT code for the forces and phonopy 4.13 for the interpolation, with our own scripts for the force constants and sums", "known_error": "In our tests of r²SCAN on insulators without moments, the highest optical frequency at Γ, without any longitudinal shift, was typically 1.3% from the measured one (91 crystals) and the entropy at 298 K 1.2% (62), with nine in ten within about 6 and 4%, but one soft polar mode was 30% too low."}, "notes": ["The force constants are from frozen waves at 4 distinct wavevectors, on a superlattice that is at least 7 Å across.", "The LO–TO splitting is from Born charges and ε∞ found by perturbation theory with r²SCAN.", "The sums over the modes are given whether or not the crystal survives to each temperature, and leave out anharmonicity and thermal expansion.", "An instability between the calculated wavevectors could be missed, as could a weak one to a uniform strain.", "The Debye temperature is that of a Debye spectrum with the same mean frequency, and can lie far from the usual one, which rests on the sound waves.", "The dispersion's lines are in the reciprocal axes of the conventional cell, and run from Γ up to the wave that doubles the primitive cell. A point with * is interpolated, which is least sure for the lowest branches, and can make a real mode imaginary. At ζ = 0 the longitudinal modes have their shift for that direction. On a superlattice under 10 Å across, a low mode with * can be off by half or more, as one was in our test of HfVGe."], "caution": "Some of these results are doubtful; see the notes after them.", "structure": {"cell": {"a": 3.881, "c": 16.001}, "sites": [["Mg", "2d", "1/3", "2/3", 0.0995], ["Ga", "2d", "1/3", "2/3", 0.6696], ["Se", "1a", 0, 0, 0], ["Se", "2d", "1/3", "2/3", 0.3978], ["Se", "2d", "1/3", "2/3", 0.8137]], "relaxed_in": "r²SCAN+rVV10", "starting_structure": "a calculated one, made by putting other elements into a structure from the Materials Project or the Crystallography Open Database and relaxing it with the learned potential PET-OMat"}, "values": {"has_imaginary_modes": false, "highest_frequency_cm-1": 338, "optical_frequencies_at_gamma_cm-1": [33, 33, 43, 43, 67, 67, 67, 97, 97, 129, 188, 193, 194, 194, 194, 194, 233, 233, 238, 238, 282, 310, 315, 338], "frequencies_at_zone_boundary_cm-1": {"A": [14, 14, 26, 27, 27, 45, 45, 59, 67, 67, 97, 97, 132, 186, 194, 194, 195, 195, 196, 233, 233, 238, 238, 304, 310, 333, 338], "L": [65, 75, 77, 79, 85, 87, 95, 109, 116, 121, 130, 135, 163, 186, 189, 191, 193, 217, 219, 224, 224, 241, 242, 262, 290, 291, 313], "M": [65, 74, 74, 80, 85, 89, 96, 108, 116, 122, 128, 136, 162, 186, 189, 190, 194, 217, 221, 221, 225, 241, 242, 262, 290, 291, 314]}, "dispersion_cm-1": {"(ζ, 0, 0)": {"ζ = 0": [0, 0, 0, 33, 33, 43, 44, 67, 67, 67, 97, 100, 129, 188, 193, 194, 195, 195, 205, 233, 238, 238, 282, 292, 310, 315, 338], "ζ = 1/4*": [49, 50, 56, 58, 67, 72, 79, 97, 107, 109, 121, 130, 144, 179, 184, 190, 192, 217, 228, 233, 233, 244, 263, 268, 295, 302, 315], "ζ = 1/2": [65, 74, 74, 80, 85, 89, 96, 108, 116, 122, 128, 136, 162, 186, 189, 190, 194, 217, 221, 221, 225, 241, 242, 262, 290, 291, 314]}, "(ζ, ζ, 0)": {"ζ = 0": [0, 0, 0, 33, 33, 43, 44, 67, 67, 67, 97, 100, 129, 188, 193, 194, 195, 195, 205, 233, 238, 238, 282, 292, 310, 315, 338], "ζ = 1/3*": [74, 74, 82, 82, 98, 109, 109, 115, 125, 139, 145, 146, 146, 182, 182, 202, 202, 205, 205, 214, 214, 252, 263, 263, 284, 287, 287], "ζ = 1/2": [65, 74, 74, 80, 85, 89, 96, 108, 116, 122, 128, 136, 162, 186, 189, 190, 194, 217, 221, 221, 225, 241, 242, 262, 290, 291, 314]}, "(0, 0, ζ)": {"ζ = 0": [0, 0, 0, 33, 33, 43, 43, 67, 67, 67, 97, 97, 129, 188, 194, 194, 195, 195, 195, 233, 233, 238, 238, 304, 310, 334, 338], "ζ = 1/4*": [9, 9, 17, 30, 30, 44, 44, 64, 67, 67, 97, 97, 131, 187, 194, 194, 195, 195, 196, 233, 233, 238, 238, 304, 310, 333, 338], "ζ = 1/2": [14, 14, 26, 27, 27, 45, 45, 59, 67, 67, 97, 97, 132, 186, 194, 194, 195, 195, 196, 233, 233, 238, 238, 304, 310, 333, 338]}}, "density_of_states": {"bin_width_cm-1": 20, "percent_of_modes": [0, 1, 4, 12, 10, 8, 8, 4, 1, 14, 7, 8, 6, 4, 7, 4, 1]}, "mean_frequency_cm-1": 169, "mean_frequency_by_element_cm-1": {"Mg": 226, "Ga": 174, "Se": 144}, "debye_temperature_of_the_mean_frequency_K": 323, "widest_gap_cm-1": 15, "branch_groups": [{"branches": 13, "range_cm-1": [0, 163], "kinetic_energy_percent": {"Se": 73, "Ga": 19}}, {"branches": 14, "range_cm-1": [178, 338], "kinetic_energy_percent": {"Se": 39, "Mg": 36, "Ga": 25}}], "zero_point_energy_meV_per_atom": 31.4, "vibrational_free_energy_meV_per_atom": {"50 K": 31, "100 K": 27, "200 K": 7, "298 K": -24, "600 K": -160, "1000 K": -400}, "vibrational_entropy_J_per_K_mol_atoms": {"50 K": 4.1, "100 K": 12.1, "200 K": 25.2, "298 K": 34.3, "600 K": 51.1, "1000 K": 63.7}, "isochoric_heat_capacity_J_per_K_mol_atoms": {"50 K": 7.6, "100 K": 15.6, "200 K": 21.7, "298 K": 23.4, "600 K": 24.5, "1000 K": 24.8}, "isochoric_specific_heat_at_298_K_J_per_g_K": 0.361, "mean_on_site_force_constant_N_per_m": {"Mg": 80, "Ga": 153, "Se": 117}, "rms_displacement_along_one_axis_at_298_K_Å": {"Mg": 0.118, "Ga": 0.105, "Se": 0.104}, "rms_displacement_along_one_axis_at_0_K_Å": {"Mg": 0.061, "Ga": 0.044, "Se": 0.044}, "rms_displacement_by_axis_at_298_K_Å": {"Mg": {"c": 0.12, "perpendicular to c": 0.117}, "Ga": {"c": 0.108, "perpendicular to c": 0.104}, "Se": {"c": 0.103, "perpendicular to c": 0.104}}}, "ground_state": {"method": "r²SCAN+rVV10", "program": "dft", "energy_above_hull_meV_per_atom": 8, "magnetic_order": "none"}, "notes_on_the_results": {"notes": ["The optical frequencies at Γ are without the shift of the longitudinal modes, which takes none above the highest.", "The zone's boundary is listed only where a wave doubles the cell. The softest mode there has 70% of its kinetic energy on Se, 19% on Ga and 10% on Mg, and moves the atoms mostly perpendicular to c.", "The displacements are rough, since they rest on long waves that slide layers, chains or molecules past one another.", "The remaining notes are on the crystal's structure and ground state.", "At its size, the gap in r²SCAN+rVV10 is typically 20 to 40% too narrow, by our tests, and can be under half the real one."]}, "run_times": {"this_property": ["r²SCAN+rVV10 single point (9 atoms, 288 k-points): 14 s on 4 vCPUs (AMD EPYC).", "r²SCAN+rVV10 single point, 36 runs: from 18 s (9 atoms, 288 k-points) to 57 s (18 atoms, 144 k-points) on 16 vCPUs, summing to 20 min.", "r²SCAN DFPT permittivity and Born charges with their ground state (9 atoms, 144 k-points, 432-point k-mesh for the density and further k-points of its own for the field's response): 2.8 min on 4 vCPUs (Intel Xeon Platinum 8488C).", "phonopy, phonon spectrum and thermal properties from given force constants (9 atoms): 2 s on 4 vCPUs (AMD EPYC).", "phonopy, phonon density of states from given force constants (9 atoms): 2 s on 4 vCPUs (AMD EPYC).", "phonopy, phonon dispersion from given force constants (9 atoms): 1 s on 4 vCPUs (AMD EPYC).", "Together these used 5.4 vCPU-hours."]}}